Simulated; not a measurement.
{"material": "GaN with Li on 12.5% of the cation sites and Si on 25% of the cation sites, stress-free", "series": ["GaN with 6 Li on cation sites and 12 X on cation sites, in a cell of 48 formula units, stress-free: the element X changes", "GaN with n Li on cation sites and 2n Si on cation sites, in a cell of 48 formula units, stress-free: the number n changes"], "method": "Plane-wave PAW DFT in our DFT code, with static nuclei, in a neutral periodic cell of 48 formula units, Ga30Si12Li6N48. Structures were searched with the learned potential PET-MAD, which also proposed the steps, and relaxed on r²SCAN+rVV10's forces at the k-point (¼, ¼, ¼). Values in r²SCAN, PBEsol and LDA are each relaxed again in that functional, on its own lattice, and HSE06's are single points on the r²SCAN+rVV10 structures. Energies, gaps and charges are taken on four k-points that include Γ, after a search for lower electronic states, which also tries spin in the main method, and in the others if the gap is narrow. A gap is between the last filled and the first empty level there, a defect's included. The smooth cutoff is centred at 570 eV, or 510 eV in HSE06. The cell's size and c/a are free, and it keeps its hexagonal or cubic shape. The cations are in one fixed quasi-random arrangement. Coordinations are Hoppe's effective ones, with their weighted bond lengths. The layered structure is the wurtzite's own cell, relaxed with each column's mean buckling held at zero, so it needn't be a minimum. Rock salt and zinc blende have a quasi-random arrangement of their own. Two cells' levels are lined up by the mean electrostatic potential at their N atoms. There is no vibrational, surface or interface energy.", "known_errors": ["The checks against measurements give mean differences, for r²SCAN+rVV10 unless another method is named. Our marks were set beforehand. A value's is in brackets, and changes between compositions or stresses have to be within 50% of their size, with 80% going the right way.", "The lattice constant a, against AlScN and GaScN films: 0.8% off on 13 values (mark 1%); the changes are 31% off; 9 of 9 go the right way. This met our marks.", "The ratio c/a, against AlScN, AlBN, GaScN and ZnMgO films: 0.9% off on 20 values (mark 1.5%); the changes are 33% off; 12 of 12 go the right way. This met our marks.", "The HSE06 gap, against AlScN, AlBN, AlYN and ZnMgO films: 12% off on 13 values (mark 10%); the changes are 39% off; 7 of 8 go the right way. This missed our marks.", "The dopant's share past which rock salt is lower than wurtzite, against where it first appears in films: 33% off on 4 values (mark 25%). This missed our marks. It's 49% against 35 to 40% in AlScN, 37% against 58% in ZnMgO, and 19% against 30% in AlCrN.", "Other dopants weren't checked, nor the effects of vacancies or strain.", "VASP's r²SCAN+rVV10 differs by 1% on 7 energies (of 339 meV per formula unit on average).", "In undoped crystals, on 33 energies (of 350 meV per formula unit on average), the differences from the RPA are 3% for r²SCAN+rVV10, 5% for r²SCAN, 9% for PBEsol, 6% for LDA and 4% for HSE06.", "A doped cell's stress-free phases are searched twice, the second time harder. So a lower form may remain.", "Another quasi-random arrangement of the dopants changed 36 energies between phases by 5% on average, and 27 meV per formula unit at most."], "energy_over_the_wurtzite_phase_meV_per_formula_unit": {"layered hexagonal (held flat)": {"r²SCAN+rVV10": 414.0, "r²SCAN": 419.5, "PBEsol": 378.2, "LDA": 390.0, "HSE06": 410.4, "methods_agree_on_the_sign": "yes"}, "rock salt": {"r²SCAN+rVV10": 681.0, "r²SCAN": 724.1, "PBEsol": 605.7, "LDA": 614.0, "HSE06": 711.0, "methods_agree_on_the_sign": "yes"}, "zinc blende": {"r²SCAN+rVV10": 43.4, "r²SCAN": 43.9, "PBEsol": 40.5, "LDA": 41.8, "HSE06": 49.0, "methods_agree_on_the_sign": "yes"}}, "lowest_of_these": {"r²SCAN+rVV10": "wurtzite", "r²SCAN": "wurtzite", "PBEsol": "wurtzite", "LDA": "wurtzite", "HSE06": "wurtzite"}, "changes": {"from": "GaN, stress-free", "the layered hexagonal (held flat) phase's energy over the wurtzite phase's, in meV per formula unit": {"r²SCAN+rVV10": -76.2, "r²SCAN": -75.9, "PBEsol": -89.9, "LDA": -97.0, "HSE06": -79.3, "methods_agree_on_the_sign": "yes"}, "the rock salt phase's energy over the wurtzite phase's, in meV per formula unit": {"r²SCAN+rVV10": -210.3, "r²SCAN": -223.0, "PBEsol": -254.8, "LDA": -266.6, "HSE06": -244.1, "methods_agree_on_the_sign": "yes"}, "the zinc blende phase's energy over the wurtzite phase's, in meV per formula unit": {"r²SCAN+rVV10": 29.7, "r²SCAN": 29.9, "PBEsol": 28.9, "LDA": 31.0, "HSE06": 30.1, "methods_agree_on_the_sign": "yes"}, "the wurtzite phase's gap, in eV": {"r²SCAN+rVV10": -0.57, "r²SCAN": -0.57, "PBEsol": -0.55, "LDA": -0.57, "HSE06": -0.56, "methods_agree_on_the_sign": "yes"}, "the wurtzite phase's last filled and first empty levels, in eV": {"HSE06": [0.88, 0.32]}}, "phases": {"wurtzite": {"search": "PET-MAD relaxed 51 starts, of which 51 kept this phase, and r²SCAN+rVV10 refined 2.", "r²SCAN+rVV10": {"a_A": 3.115, "c_A": 5.069, "c_over_a": 1.627, "mean_u": 0.3768, "least_and_most_buckling_of_a_column_A": [0.5, 0.81], "volume_per_cation_site_A3": 21.29, "by_element": {"Ga": {"coordination": 3.8, "bond_A": 1.927, "bader_charge_e": 1.67}, "Li": {"coordination": 3.9, "bond_A": 1.981, "bader_charge_e": 0.87}, "Si": {"coordination": 3.8, "bond_A": 1.769, "bader_charge_e": 3.14}, "N": {"coordination": 3.6, "bond_A": 1.876, "bader_charge_e": -1.94}}}, "r²SCAN": {"a_A": 3.122, "c_A": 5.079}, "PBEsol": {"a_A": 3.121, "c_A": 5.08}, "LDA": {"a_A": 3.093, "c_A": 5.035}, "gap_eV": {"r²SCAN+rVV10": 1.8, "r²SCAN": 1.79, "PBEsol": 1.34, "LDA": 1.56, "HSE06": 2.7}}, "layered hexagonal (held flat)": {"r²SCAN+rVV10": {"a_A": 3.289, "c_A": 4.435, "c_over_a": 1.348, "mean_u": 0.5, "least_and_most_buckling_of_a_column_A": [0.0, 0.0], "volume_per_cation_site_A3": 20.78, "by_element": {"Ga": {"coordination": 3.9, "bond_A": 1.95, "bader_charge_e": 1.71}, "Li": {"coordination": 4.2, "bond_A": 2.063, "bader_charge_e": 0.88}, "Si": {"coordination": 4.0, "bond_A": 1.792, "bader_charge_e": 3.13}, "N": {"coordination": 3.7, "bond_A": 1.898, "bader_charge_e": -1.96}}}, "r²SCAN": {"a_A": 3.291, "c_A": 4.484}, "PBEsol": {"a_A": 3.3, "c_A": 4.433}, "LDA": {"a_A": 3.269, "c_A": 4.393}, "gap_eV": {"r²SCAN+rVV10": 1.97, "r²SCAN": 1.96, "PBEsol": 1.36, "LDA": 1.49, "HSE06": 2.84}, "last_filled_and_first_empty_levels'_shifts_from_the_wurtzite_phase_eV": {"HSE06": [-0.38, -0.24]}}, "rock salt": {"search": "PET-MAD relaxed 59 starts, of which 58 kept this phase, and r²SCAN+rVV10 refined 5.", "r²SCAN+rVV10": {"a_A": 4.151, "volume_per_cation_site_A3": 17.88, "by_element": {"Ga": {"coordination": 5.4, "bond_A": 2.067, "bader_charge_e": 1.74}, "Li": {"coordination": 5.6, "bond_A": 2.168, "bader_charge_e": 0.88}, "Si": {"coordination": 5.3, "bond_A": 1.894, "bader_charge_e": 3.12}, "N": {"coordination": 5.0, "bond_A": 2.011, "bader_charge_e": -1.98}}}, "r²SCAN": {"a_A": 4.163}, "PBEsol": {"a_A": 4.162}, "LDA": {"a_A": 4.123}, "gap_eV": {"r²SCAN+rVV10": 1.94, "r²SCAN": 1.95, "PBEsol": 1.4, "LDA": 1.44, "HSE06": 2.77}, "last_filled_and_first_empty_levels'_shifts_from_the_wurtzite_phase_eV": {"HSE06": [-0.53, -0.47]}}, "zinc blende": {"search": "PET-MAD relaxed 51 starts, of which 51 kept this phase, and r²SCAN+rVV10 refined 2.", "r²SCAN+rVV10": {"a_A": 4.401, "volume_per_cation_site_A3": 21.31, "by_element": {"Ga": {"coordination": 3.8, "bond_A": 1.93, "bader_charge_e": 1.65}, "Li": {"coordination": 3.8, "bond_A": 1.979, "bader_charge_e": 0.87}, "Si": {"coordination": 3.9, "bond_A": 1.764, "bader_charge_e": 3.15}, "N": {"coordination": 3.6, "bond_A": 1.871, "bader_charge_e": -1.93}}}, "r²SCAN": {"a_A": 4.41}, "PBEsol": {"a_A": 4.41}, "LDA": {"a_A": 4.371}, "gap_eV": {"r²SCAN+rVV10": 1.32, "r²SCAN": 1.32, "PBEsol": 0.88, "LDA": 1.08, "HSE06": 2.2}, "last_filled_and_first_empty_levels'_shifts_from_the_wurtzite_phase_eV": {"HSE06": [0.46, -0.05]}}}, "r²SCAN+rVV10_structure_of_the_wurtzite_phase": {"cell_A": [[9.344, 0.0, 0.0], [0.0, 10.79, 0.0], [0.0, 0.0, 10.138]], "fractional_positions": {"Ga": "0.0036 0.9995 0.0084; 0.1653 0.2522 0.0061; 0.0049 0.0007 0.4964; 0.1685 0.2455 0.5047; 0.0053 0.1676 0.7453; 0.1679 0.4180 0.7439; 0.0006 0.6735 0.2455; 0.1655 0.9142 0.2497; 0.0039 0.5074 0.4918; 0.0062 0.6709 0.7412; 0.1710 0.9097 0.7384; 0.3299 0.1674 0.2485; 0.4984 0.4239 0.2484; 0.4973 0.2471 0.5067; 0.3269 0.5072 0.0034; 0.4942 0.7494 0.0125; 0.4963 0.9047 0.2495; 0.4923 0.9185 0.7426; 0.8395 0.2517 0.0082; 0.6697 0.1706 0.2475; 0.6634 0.9968 0.4997; 0.8362 0.2477 0.4976; 0.6652 0.1681 0.7497; 0.8342 0.4186 0.7477; 0.6693 0.5023 0.0059; 0.8355 0.9154 0.2457; 0.6615 0.5057 0.4946; 0.8321 0.7485 0.4972; 0.6601 0.6688 0.7454; 0.8316 0.9146 0.7467", "Li": "0.0016 0.1690 0.2550; 0.1730 0.7469 0.5031; 0.3332 0.1657 0.7482; 0.3336 0.6679 0.2581; 0.3339 0.6659 0.7410; 0.6648 0.6688 0.2551", "Si": "0.1755 0.4149 0.2489; 0.0002 0.5030 0.0027; 0.1762 0.7513 0.0032; 0.3368 0.0033 0.0038; 0.4954 0.2444 0.0006; 0.3294 0.9939 0.5005; 0.4973 0.4097 0.7437; 0.3416 0.5046 0.5009; 0.4943 0.7419 0.5071; 0.6603 0.9993 0.0043; 0.8300 0.4137 0.2479; 0.8267 0.7495 0.0069", "N": "0.0004 0.9994 0.1899; 0.1712 0.2654 0.1947; 0.0020 0.1690 0.4454; 0.1842 0.4245 0.4276; 0.9984 0.9986 0.6931; 0.1671 0.2542 0.6908; 0.0004 0.1651 0.9394; 0.1513 0.4275 0.9403; 0.0016 0.4861 0.1830; 0.1619 0.7523 0.1702; 0.9941 0.6676 0.4283; 0.1803 0.9263 0.4363; 0.9979 0.5013 0.6814; 0.1669 0.7477 0.6955; 0.9964 0.6669 0.9539; 0.1863 0.9143 0.9460; 0.3345 0.0024 0.1754; 0.5003 0.2530 0.1731; 0.3394 0.1510 0.4395; 0.4890 0.4161 0.4394; 0.3320 0.9992 0.6699; 0.5065 0.2600 0.6940; 0.3423 0.1607 0.9549; 0.4977 0.4015 0.9286; 0.3219 0.4913 0.1887; 0.5007 0.7481 0.1902; 0.3536 0.6533 0.4572; 0.4854 0.9073 0.4455; 0.3478 0.4812 0.6759; 0.5045 0.7567 0.6785; 0.3234 0.6723 0.9427; 0.4982 0.9330 0.9435; 0.6644 0.0036 0.1756; 0.8309 0.2643 0.1927; 0.6627 0.1656 0.4362; 0.8312 0.4184 0.4229; 0.6650 0.0026 0.6904; 0.8316 0.2520 0.6921; 0.6567 0.1606 0.9497; 0.8474 0.4266 0.9428; 0.6792 0.4902 0.1918; 0.8351 0.7512 0.1719; 0.6528 0.6749 0.4536; 0.8310 0.9173 0.4356; 0.6527 0.4930 0.6963; 0.8314 0.7473 0.6912; 0.6754 0.6716 0.9403; 0.8138 0.9106 0.9466"}}, "run_times": ["one phase's search with PET-MAD, and its r²SCAN+rVV10 relaxations in our DFT code, 6 runs (96 atoms): 134 to 372 s each on 8 vCPUs (AMD EPYC 9755, Intel Xeon).", "one route's r²SCAN+rVV10 relaxations and elastic bands in our DFT code, with starts and steps from PET-MAD (96 atoms): 953 s on 8 vCPUs (AMD EPYC 9755).", "r²SCAN+rVV10 single points in our DFT code, with a search for lower electronic states and Bader charges (96 atoms): 618 s on 8 vCPUs (AMD EPYC 9755).", "the phases, bands and saddle relaxed again in r²SCAN, in our DFT code, with steps from PET-MAD (96 atoms): 652 s on 8 vCPUs (AMD EPYC 9755).", "r²SCAN single points in our DFT code, with a search for lower electronic states (96 atoms): 159 s on 8 vCPUs (AMD EPYC 9755).", "the phases, bands and saddle relaxed again in PBEsol, in our DFT code, with steps from PET-MAD (96 atoms): 581 s on 8 vCPUs (AMD EPYC 9755).", "PBEsol single points in our DFT code, with a search for lower electronic states (96 atoms): 99 s on 8 vCPUs (AMD EPYC 9755).", "the phases, bands and saddle relaxed again in LDA, in our DFT code, with steps from PET-MAD (96 atoms): 537 s on 8 vCPUs (AMD EPYC 9755).", "LDA single points in our DFT code, with a search for lower electronic states (96 atoms): 66 s on 8 vCPUs (AMD EPYC 9755).", "HSE06 single points in our DFT code, with a search for lower electronic states (96 atoms): 51 s on one H100."]}